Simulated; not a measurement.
{"title": "Infrared bands before and after a step. SiH₂Cl₂(g) → SiHCl₂* + H*, at two bonded surface atoms (bare Si and bare Si) on otherwise H-covered Si(110)", "sort": "dissociative adsorption", "process": "epitaxy on Si from the vapour, or its doping, pretreatment or contamination", "equation": "SiH₂Cl₂(g) → SiHCl₂* + H*", "surface": "H-covered Si(110): unreconstructed. Each dangling bond bears H, except at the reacting site. The site is two bonded surface atoms (Si and Si), which are bare. What it costs to uncover a site isn't counted. In the equation, * marks a group on the surface.", "molecules": ["dichlorosilane"], "series": [{"series": "dissociative adsorption, as the reaction changes (crystal: Si; face: (110); cover of the other sites: H; at two bonded surface atoms (bare Si and bare Si))", "what_changes": "the reaction", "here": "SiH₂Cl₂(g) → SiHCl₂* + H*"}, {"series": "dissociative adsorption, as the face changes (reaction: SiH₂Cl₂(g) → SiHCl₂* + H*; crystal: Si; cover of the other sites: H)", "what_changes": "the face", "here": "(110), at two bonded surface atoms (bare Si and bare Si)"}, {"series": "dissociative adsorption, as the crystal changes (reaction: SiH₂Cl₂(g) → SiHCl₂* + H*; face: (110); cover of the other sites: H; site: two bonded surface atoms)", "what_changes": "the crystal", "here": "Si, at two bonded surface atoms (bare Si and bare Si)"}, {"series": "dissociative adsorption, as the site changes (reaction: SiH₂Cl₂(g) → SiHCl₂* + H*; crystal: Si; face: (110); cover of the other sites: H)", "what_changes": "the site", "here": "at two bonded surface atoms (bare Si and bare Si)"}, {"series": "dissociative adsorption, as the site's atoms change (reaction: SiH₂Cl₂(g) → SiHCl₂* + H*; crystal: Si; face: (110); cover of the other sites: H; site: two bonded surface atoms)", "what_changes": "the site's atoms", "here": "at two bonded surface atoms (bare Si and bare Si)"}], "method": {"structures": "The slab has 5 atomic layers, and was built at the bulk's r²SCAN+rVV10 lattice constants. Its lowest layer is held, as is the underside's ending of H. The top's reconstruction and cover were chosen, and weren't tested against others. A learned potential (or in a few steps a rule) proposed the step's product, and r²SCAN+rVV10 in our DFT code relaxed it and the surface before the step. Lower forms may exist. The periodic cell is 11.53 by 10.87 Å at 90°, with about 10 Å of vacuum along z. For this record each method relaxed all but the 24 held atoms again, in that same cell, by our quasi-Newton optimiser on VASP's forces, to 0.015 eV/Å unless a doubt says otherwise.", "dft": "Plane-wave PAW DFT in VASP 6.6.1, with a cutoff of 520 eV, a 2×2 mesh of k-points shifted from Γ by 0.5 and 0.5 of a step, Gaussian smearing of 0.02 eV, a dipole correction, and no spin unless a note says so. A value is r²SCAN+rVV10's unless it names another method.", "vibrations": "Each method's force constants are from central differences of its forces, at ±0.03 Å, or ±0.015 Å for an H on C, N, O, F or another H. Only the atoms whose positions are listed move: the added and the reacting groups, some other groups whose bond to H the step stretches, shortens or turns, and some of the atoms that hold them. The others are held in place, and atoms that a translation of the slab relates share their constants.", "bands": "A band gathers nearby modes with one assignment, and gives their summed intensity and their mean wavenumber, weighted by the intensities of r²SCAN+rVV10's modes. Another method's modes, and those with every moving H replaced by D, are matched by overlap, and left out where that is poor. Modes under 300 cm⁻¹ aren't given, nor the slab's own, nor most that are dark because like groups move out of phase. A band's coupling is the kinetic energy that the held neighbours would have as free masses, as a share of its own. It's stated from 4%, where the band is less sure, and the band is left out from 8%, or from 30% for a ligand's own motion. Some that are given still lie among the slab's own phonons, and would mix with them.", "assignments": "Our code makes the assignments, by each bond's share of the potential energy and the bends' kinetic energies. Shares are rough for bends, and for bonds in a ring or a bridge, so a name with a share under half is unsure too. “On” lists a group's bonded neighbours, and a dash says nothing of a bond's order. Symmetric and antisymmetric compare a bridge's bonds to like atoms, and otherwise the like bonds of the atom that is named first. A force constant is the Cartesian one between the bond's two atoms, along the bond, and not a valence one.", "intensities": "An intensity is the usual double-harmonic one, per mole of cells, for only the named directions of the field. The normal one is from the slope of the whole cell's dipole, so it includes the slab's screening, and is that for a field in the vacuum. That slope is found from the forces in fields of ±0.1 V/Å. The in-plane one sums both directions, from PBEsol's Born charges by perturbation theory, with no dipole correction. These are rough on so few k-points, and what their sum misses zero by is taken off the slab's own heavy atoms. ", "anharmonicity": "“With anharmonicity” is an estimate for stretches of H, which takes each bond as a Morse oscillator whose exponent is from DFT's forces at ±0.06 Å, with one exponent for all of a carbon's H. It's rough for hydrogen-bonded groups."}, "known_errors": ["Against 31 measured bands of groups on semiconductors, r²SCAN+rVV10's wavenumbers (with anharmonicity for stretches of H, and otherwise harmonic) are a median 0.6% off, or 12 cm⁻¹, with 12 too high. 30 are within 6%, and the worst is 7% off. Of 23 differences of 20 cm⁻¹ or more between like bands, 23 have the right sign, and their median error is 30%. That passed our marks, which were a median of 2.5%, nine in ten within 6%, four signs in five, and differences to 50%.", "Intensities weren't checked on surfaces. In 21 measured bands of 8 small gases, r²SCAN+rVV10's are a median 18% off, and lie between 0.7 and 1.6 times the measured ones, which are themselves unsure by 10 to 20%.", "The former's intensities of over 10 km/mol changed by a median of under 1% (at most 87%).", "The former's intensities of over 10 km/mol changed by a median 3% (at most 25%).", "Wavenumbers are unscaled, and are for this one structure at rest, with its periodic images moving in phase. Overtones, Fermi resonances, line widths, temperature, other conformers and sites, and coupling to groups that are held are all left out."], "before_the_step": {"moving_atoms": "Si₂H₂", "modes_given": "6 of 12", "bands": [{"assignment": "Si–H stretch of SiH on three Si", "at": "Si1 Si4", "modes": 2, "harmonic_per_cm": {"r²SCAN+rVV10": 2138, "rev-vdW-DF2": 2061, "PBEsol": 2073}, "range_per_cm": [2133, 2145], "with_anharmonicity_per_cm": 2058, "harmonic_with_D_per_cm": 1537, "bond_Å": {"r²SCAN+rVV10": 1.496, "rev-vdW-DF2": 1.509, "PBEsol": 1.51}, "force_constant_eV_per_Å2": 15.7}, {"assignment": "bend of SiH on three Si", "at": "Si1 Si4", "modes": 4, "harmonic_per_cm": {"r²SCAN+rVV10": 634, "rev-vdW-DF2": 610, "PBEsol": 595}, "range_per_cm": [606, 650], "harmonic_with_D_per_cm": 471}], "agreement": "rev-vdW-DF2's wavenumbers lie a mean 3.7% below r²SCAN+rVV10's. PBEsol's wavenumbers lie a mean 4.6% below r²SCAN+rVV10's.", "positions_Å": "Si1 -0.02 1.38 13.62; Si4 1.95 2.67 13.61; H73 -0.03 0.50 14.83; H75 1.90 3.56 14.81"}, "after_the_step": {"moving_atoms": "Si₅H₄Cl₂", "modes_given": "14 of 33", "bands": [{"assignment": "Si–H stretch of SiH on two Cl and Si", "at": "Si83", "modes": 1, "harmonic_per_cm": {"r²SCAN+rVV10": 2251, "rev-vdW-DF2": 2175, "PBEsol": 2165}, "with_anharmonicity_per_cm": 2172, "harmonic_with_D_per_cm": 1620, "normal_intensity_km_per_mol": {"r²SCAN+rVV10": 0.0, "rev-vdW-DF2": 0.1, "PBEsol": 0.1}, "bond_Å": {"r²SCAN+rVV10": 1.474, "rev-vdW-DF2": 1.487, "PBEsol": 1.492}, "force_constant_eV_per_Å2": 17.6}, {"assignment": "Si–H stretch of SiH on three Si", "at": "Si1 Si4 Si5", "modes": 3, "harmonic_per_cm": {"r²SCAN+rVV10": 2162, "rev-vdW-DF2": 2086, "PBEsol": 2097}, "range_per_cm": [2158, 2169], "with_anharmonicity_per_cm": 2083, "harmonic_with_D_per_cm": 1555, "bond_Å": {"r²SCAN+rVV10": 1.492, "rev-vdW-DF2": 1.505, "PBEsol": 1.506}, "force_constant_eV_per_Å2": 16.0}, {"assignment": "bend of SiH on two Cl and Si", "at": "Si83", "modes": 1, "harmonic_per_cm": {"r²SCAN+rVV10": 795, "rev-vdW-DF2": 756, "PBEsol": 734}, "harmonic_with_D_per_cm": 584, "normal_intensity_km_per_mol": {"r²SCAN+rVV10": 0.0, "rev-vdW-DF2": 0.0, "PBEsol": 0.1}}, {"assignment": "bend of SiH on two Cl and Si", "at": "Si83", "modes": 1, "harmonic_per_cm": {"r²SCAN+rVV10": 755, "rev-vdW-DF2": 723, "PBEsol": 706}, "harmonic_with_D_per_cm": 573}, {"assignment": "bend of SiH on three Si", "at": "Si1 Si4 Si5", "modes": 6, "harmonic_per_cm": {"r²SCAN+rVV10": 633, "rev-vdW-DF2": 611, "PBEsol": 591}, "range_per_cm": [615, 651], "harmonic_with_D_per_cm": 481}, {"assignment": "antisymmetric Si–Cl stretch of Cl on Si", "at": "Cl84 Cl85", "modes": 1, "harmonic_per_cm": {"r²SCAN+rVV10": 554, "rev-vdW-DF2": 529, "PBEsol": 544}, "harmonic_with_D_per_cm": 541, "normal_intensity_km_per_mol": {"r²SCAN+rVV10": 0.0, "rev-vdW-DF2": 0.0, "PBEsol": 0.0}, "bond_Å": {"r²SCAN+rVV10": 2.057, "rev-vdW-DF2": 2.076, "PBEsol": 2.064}, "force_constant_eV_per_Å2": 14.3}, {"assignment": "symmetric Si–Cl stretch of Cl on Si", "at": "Cl84 Cl85", "share_percent": 74, "mixed_with": "Si–Si stretch of SiH on two Cl and Si (19%)", "modes": 1, "harmonic_per_cm": {"r²SCAN+rVV10": 528, "rev-vdW-DF2": 506, "PBEsol": 517}, "harmonic_with_D_per_cm": 513, "bond_Å": {"r²SCAN+rVV10": 2.057, "rev-vdW-DF2": 2.076, "PBEsol": 2.064}, "force_constant_eV_per_Å2": 14.3}], "strongest_left_out_for_their_coupling": ["Si–Si stretch of SiH on two Cl and Si"], "agreement": "rev-vdW-DF2's wavenumbers lie a mean 4.0% below r²SCAN+rVV10's, and it agrees on the order of 7 of 7 pairs of bands 20 to 200 cm⁻¹ apart. PBEsol's wavenumbers lie a mean 4.5% below r²SCAN+rVV10's, and it agrees on the order of 7 of 7 pairs of bands 20 to 200 cm⁻¹ apart.", "positions_Å": "Si1 -0.01 1.37 13.62; Si2 3.84 1.38 13.67; Si4 1.91 2.71 13.63; Si5 5.77 2.72 13.63; H73 -0.04 0.48 14.81; H75 1.91 3.60 14.83; Si83 3.84 0.33 15.79; Cl84 5.51 0.91 16.84; Cl85 2.20 0.96 16.85; H86 5.77 3.60 14.83; H87 3.82 -1.15 15.84"}, "difference_spectrum": {"about": "r²SCAN+rVV10's harmonic spectrum of the moving groups alone, after the step less before, for a field along the normal, with Gaussian lines 20 cm⁻¹ wide at half height. These are its largest peaks above 950 cm⁻¹ that come from the bands given, each as the km/mol of one line of the same height. A band that only shifts makes a loss beside a gain, though one of the two can be too low or too weak to be listed. Gases aren't included. Nor are any groups that were held, whose intensities can change by as much or more, as an adsorbate screens or turns them.", "peaks": [{"per_cm": 2165, "mostly": "Si–H stretch of SiH on three Si"}, {"per_cm": 2141, "mostly": "Si–H stretch of SiH on three Si"}], "held_groups": "By PBEsol's forces in fields of ±0.1 V/Å, and with each bond as a local mode, the held bonds' stretches' summed normal intensity goes from 57 to 42 km/mol for 8 Si–H."}, "run_times": ["r²SCAN+rVV10 relaxation in VASP, after a rough warm-up in PBEsol, 2 runs (82 to 87 atoms): 245 to 321 s each on 32 vCPUs (AMD EPYC).", "r²SCAN+rVV10 force constants and dipole derivatives by finite differences in VASP, after a rough warm-up in PBEsol, 4 runs (82 to 87 atoms): 3,569 to 4,520 s each on 32 vCPUs (AMD EPYC, Intel Xeon).", "r²SCAN+rVV10 forces in two fields along the normal in VASP, after a rough warm-up in PBEsol, 2 runs (82 to 87 atoms): 356 to 540 s each on 32 vCPUs (AMD EPYC).", "rev-vdW-DF2 relaxation in VASP, after a rough warm-up in PBEsol, 2 runs (82 to 87 atoms): 583 to 1,021 s each on 16 vCPUs (AMD EPYC, Intel Xeon).", "rev-vdW-DF2 force constants and dipole derivatives by finite differences in VASP, after a rough warm-up in PBEsol, 3 runs (82 to 87 atoms): 2,867 to 9,825 s each on 16 vCPUs (AMD EPYC, Intel Xeon).", "rev-vdW-DF2 forces in two fields along the normal in VASP, after a rough warm-up in PBEsol, 2 runs (82 to 87 atoms): 396 to 441 s each on 16 vCPUs (AMD EPYC).", "PBEsol relaxation in VASP, after a rough warm-up in PBEsol, 2 runs (82 to 87 atoms): 325 to 386 s each on 16 vCPUs (AMD EPYC).", "PBEsol force constants and dipole derivatives by finite differences in VASP, after a rough warm-up in PBEsol, 3 runs (82 to 87 atoms): 1,881 to 3,195 s each on 16 vCPUs (AMD EPYC).", "PBEsol Born charges by perturbation theory in VASP, after a rough warm-up in PBEsol, 2 runs (82 to 87 atoms): 991 to 1,225 s each on 16 vCPUs (AMD EPYC, Intel Xeon).", "PBEsol forces in two fields along the normal in VASP, after a rough warm-up in PBEsol, 2 runs (82 to 87 atoms): 242 to 293 s each on 16 vCPUs (AMD EPYC)."]}